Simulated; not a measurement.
{"formula": "LaTaO4", "space_group": "Cmc2_1", "property": "point defect", "of": {"defect": "interstitial Ta"}, "method": {"name": "r²SCAN supercell at one k-point, searched from several starting structures in PBEsol, relaxed in VASP, given its energies by single points in our DFT code, corrected for its size, and set against HSE06's band edges, with VASP's changes of energy in a larger supercell of 120 atoms", "program": "VASP 6.6.1 for the supercells' structures, with our DFT code for their energies, our DFT code for the band edges and the permittivity, and pydefect 0.10.1 for the correction", "known_error": "This sort of defect wasn't checked systematically, but donors' levels deeper than 0.1 eV were 0.4 eV from measured ones on average, and anion vacancies' 0.6 eV; formation energies were 0.5 eV off for Schottky and Frenkel pairs, nearly all in halides, and a like calculation of neutral oxygen vacancies was 0.8 eV off; those tests had no larger supercell. All those tests but the oxygen vacancies' had VASP's energies for the supercells, and not our DFT code's. The cells weren't relaxed again in our DFT code, which would usually change the energies only slightly."}, "notes": ["Charges from +5 to +1 were calculated, in a supercell of 60 atoms whose images lie 9.5 Å apart. There, at one mean-value k-point, away from Γ, VASP relaxed 36 defect structures with PBEsol, and then, with r²SCAN, the best at each charge that the defect held. A relaxation stops, often at its first step in the second functional, once it is predicted to gain under 4 meV more in the first or 8 meV in the second, and that gain is counted. One that runs out of steps may have up to 50 meV left. The size correction (after Kumagai and Oba) uses a static permittivity of 27 to 67 by axis.", "The remaining notes are on the crystal's structure and ground state.", "In a wide-gap oxide of Ti, V, Nb, Ta, Mo or W, the gap in r²SCAN is typically 0 to 15% below the measured edge of absorption, by our tests."], "caution": "Some of these results are doubtful; see the notes after them.", "values": {"host_band_gap_eV": 4.91, "stable_charges": [5, 4], "further_charges_may_be_stable": true, "transition_levels": [{"charges": "+5/+4", "above_valence_band_eV": null, "below_conduction_band_eV": null}], "formation_energy_with_fermi_level_at_valence_band_top_eV": {"+5": -17.45, "+4": null}, "formation_energy_with_fermi_level_in_mid_gap_eV": -5.17, "growth_for_these_energies": {"favours_the_defect": "most", "chemical_potentials_from_elements_at_0_K_eV": {"Ta": 0.0}, "in_equilibrium_with": ["elemental Ta"]}, "opposite_growth": {"chemical_potentials_from_elements_at_0_K_eV": {"Ta": -8.84}, "in_equilibrium_with": ["O₂ gas at 1000 K and 1 bar", "solid La₃TaO₇ from the Materials Project"], "adds_to_formation_energy_eV": 8.84}, "unpaired_electrons": {"+5": 0, "+4": 1}}, "structure": {"cell": {"a": 3.952, "b": 14.707, "c": 5.649}, "sites": [["La", "4a", 0, 0.1712, 0], ["Ta", "4a", 0, 0.4148, 0.0473], ["O", "4a", 0, 0.0865, 0.5801], ["O", "4a", 0, 0.301, 0.2536], ["O", "4a", 0, 0.3367, 0.7804], ["O", "4a", 0, 0.4692, 0.3901]], "relaxed_in": "r²SCAN", "starting_structure": "a measured one from the Crystallography Open Database"}, "ground_state": {"method": "r²SCAN", "program": "our DFT code", "energy_above_hull_meV_per_atom": 0, "magnetic_order": "none"}, "notes_on_the_results": {"notes": ["The perfect crystal gains by a distortion that a defect or a carrier set off in another calculation, so it is probably unstable at 0 K, and these numbers are for the undistorted form.", "Aligned by the mean electrostatic potential, HSE06's valence-band top lies 0.69 eV below r²SCAN's, and its conduction-band bottom 0.35 eV above r²SCAN's, whose gap is 3.87 eV with the supercell's settings. These values leave out spin–orbit coupling, which narrows the ground state's gap by 0.05 eV. Unless it is said below, a deep level stays put while those edges move, so its depth changes by that edge's shift.", "The formation energies and levels are from single points in our DFT code with r²SCAN, at the same k-point, on the structures that VASP relaxed: the perfect cell's and the defect's at charges of +5, +4, +3, +2 and +1, and also as the trapped electron distorts it. The elements' energies are our DFT code's too, as the chemical potentials are. The structures, the spins, the orbitals that decide which states count, the band masses, the changes in the larger supercell and the relaxation that follows a capture are VASP's. So are r²SCAN's own gap and band edges above.", "With r²SCAN, VASP also relaxed the states that are stable or nearly so in a larger supercell, of 120 atoms whose images lie 12.3 Å apart, and corrected them likewise. That changed their energies by −0.47 eV at +5, −0.26 eV at +4 with the electron trapped, −0.02 eV at +2 and +0.03 eV at +1. The results include those changes, while the structures, the relaxation that follows a capture and any other state's energy are the first cell's. Counting from the valence-band top, the first cell alone gave (+5/+4) at 3.85 eV; (+4/+2) unsettled at 4.28 eV; (+2/+1) at 4.31 eV; (+1/0) not settled. Not all of that is settled. A still larger cell might move (+5/+4) and the formation energy by up to as much again, either way.", "It isn't known whether the defect can turn negative.", "At a charge of +1, it has 7 O at 2.16 to 2.28 Å. At a charge of +5, it has 7 O at 1.93 to 2.19 Å, and one La atom has moved 1.0 Å away from it. At a charge of +4 the defect has the localised electron. 46% of its orbital is on one Ta, with 11% on one La and 6% on another Ta nearby. The first Ta's 7 bonds to O, of 1.93 to 2.19 Å, change by between −0.02 and +0.07 Å. Farther out, one La at 3.25 Å moves most, by 0.20 Å.", "No figures are given for its capture of a hole at a charge of +4, since the larger supercell changed the energies of the two charges very unequally, but the atoms' relaxation between them was calculated only in the smaller one.", "At a charge of +5, +3 and +1 at least one starting structure didn't settle, or rearranged the whole cell, and is left out. Where Ta has a partly filled d or f shell, its levels are less sure, since r²SCAN misplaces such a shell. At a charge of +5 the correction for the cell's size is 1.8 eV. It takes the charge as a point, and hasn't been tested here at so high a charge, so what rests on that state is less sure than usual.", "These further numbers aren't settled. A state at a charge of +3 isn't counted, since this method can't put a further, loosely held electron on the same footing as the trapped first one. If it is counted, then by r²SCAN's own states, at +5, +4, +3, +2 and +1, without the trapped one, (+5/+2) lies 0.63 eV below the conduction-band bottom, and the metastable (+4/+3) lies 0.34 eV below the conduction-band bottom. A carrier in a wide orbital is counted from its band edge there, and moves with it from r²SCAN to HSE06. The energy of so spread an electron depends on the cell. At its one k-point, the perfect crystal's lowest empty level lies 0.12 eV above the conduction-band bottom. With a calculated band mass of 1.5 free-electron masses, a hydrogen-like model would bind the electron at a charge of 0 by roughly 0.01 eV.", "At a charge of +4 the electron is loosely trapped. In our tests such ones came out up to 1.1 eV deeper than in HSE06, so that charge's energy and levels aren't settled. Whether a charge more negative than +4 is stable isn't known, since that turns on an energy that this method can't give.", "These numbers aren't settled, and are only for information. With the Fermi level at the valence-band top, the formation energy came out at −13.40 eV at a charge of +4, −4.59 eV at +2, −0.23 eV at +1 and 4.67 eV or less at 0. A bound isn't a run's energy, but that of the next charge with a weakly bound carrier added. A localised carrier's energy is from an orbital of the distorted cell without it, and moves with its band edge from r²SCAN to HSE06. Counted from the valence-band top, the runs put the level (+5/+4) at 4.05 eV and the level (+4/+1) at 4.39 eV.", "O₂ is taken as no richer than at 1000 K and 1 bar, and all else is at 0 K. With the Fermi level less than 3.49 eV above the valence-band top its energy is below zero, so it would form until it had pushed the Fermi level back.", "The size correction reaches 1.8 eV in the first supercell, so the energy at a charge of +5 is less sure. Only its likeliest places were calculated, so a lower one may have been missed. Only the nearest neighbours are listed, so longer bonds may be left out. In such a compound of Ta, HSE06's gap may be too wide as well as too narrow, and the levels' depths err with it. The edges' error also passes into the formation energies of charged states, and of those with a shallow or localised carrier.", "Another form of this crystal is 5 meV per atom lower, so this one may be unstable to a distortion that this supercell can't hold."]}, "run_times": {"this_property": ["Our DFT code, HSE06 single point with band energies (12 atoms, 36 k-points, bands at 6 k-points): 65 s on 16 vCPUs (AMD EPYC).", "Our DFT code, r²SCAN single point with band energies, 2 runs (12 atoms, 135 k-points): 10 s (bands at 4 k-points) and 17 s (bands at 15 k-points) on 4 vCPUs.", "Our DFT code, r²SCAN DFPT Γ-point phonons, permittivity and Born charges with their ground state (12 atoms, 48 k-points, further k-points of its own for the field's response): 23 s on 16 vCPUs (AMD EPYC).", "pydefect, finite-size charge corrections, 50 runs: 2 to 5 s each on 4 vCPUs, summing to 2.5 min.", "Our DFT code, r²SCAN single point, 7 runs (1 k-point): from 22 s (61 atoms, charged cell) to 47 s (61 atoms, spin-polarised, charged cell) on 4 vCPUs (Intel Xeon), summing to 3.8 min.", "Its runs, timed or not, include those on the perfect crystal, and any on an element, but not those behind its hull of competing phases."]}}